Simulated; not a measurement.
{"conductor": "Os (hcp)", "boundary": "(11-22)[1-100] symmetric tilt boundary", "disorientation_deg": 65, "series": ["The resistance of grain boundaries in Os (hcp): symmetric tilt about [1-100]", "The resistance of grain boundaries in Os (hcp): twins by 180° about the boundary's normal", "The resistance of the (11-22)[1-100] symmetric tilt boundary in hcp conductors"], "method": "Landauer transmission at zero bias between two semi-infinite perfect crystals, from plane-wave PAW DFT in our DFT code, in r²SCAN, PBEsol, LAK (the meta-GGA of Lebeda, Aschebrock and Kümmel) and PBEsol+SOC (with spin–orbit coupling), all on one structure. The junction's potential comes from a slab of 86 atoms, with about 15 Å or more of each crystal, k-points that span 38 Å or more, a Gaussian smearing of 0.1 eV and no search for lower electronic states. Each crystal's potential comes from a bulk run of its own. The plane waves fade out smoothly around 540 eV in r²SCAN, 330 eV in PBEsol, 570 eV in LAK and 330 eV in PBEsol+SOC. The conductance per area, G, is averaged over the electrons' energies at 300 K, with the atoms at rest, and is summed over 516 inequivalent k-points in r²SCAN, which the program refined. With G₁ and G₂ the perfect crystals' ballistic conductances, the specific resistance is 1/G − (1/G₁ + 1/G₂)/2, a formula that takes the arriving electrons' directions to be randomised. 1 fΩ m² is 10⁻¹⁵ Ω m². In r²SCAN, PBEsol, LAK and PBEsol+SOC we left out the program's second self-consistent run, at 300 K and on refined k-points.", "structure_found_by": "The clean boundary is flat, ordered and at 0 K. 888 trials on interatomic potentials, ranked by the learned potential PET-MAD, proposed its forms. r²SCAN relaxed the best in a periodic bicrystal, whose boundaries are about 13 Å apart, and this is the lowest that ended soundly, or the simplest that ties with it. It was then set between two perfect crystals at r²SCAN's lattice, which were held at the offset of that bicrystal's grains, and r²SCAN relaxed the 20 Å between them again, in a slab with about 7 Å or more of each.", "tests": "On 15 ordered grain boundaries in 11 conductors, 25 Å of each crystal in the slab changed the resistance by at most 0.5%. Relaxing a region about 10 Å thicker around each of those boundaries changed its resistance by at most 2%. As a second code, SIESTA with TBtrans repeated 200 of our smaller ordered boundaries in PBEsol, on the same structures and by the same formula. Of those, 95 had a guest, and 183 were drawn at random. It gave no result on 2 more. Our DFT code's whole resistance differed from SIESTA's by a median 1.3%, and by at most 20%.", "lab_check": "This method missed its lab check. As a share of what measured polycrystals show for each boundary crossed, which is itself uncertain by up to twofold, the median resistance of clean coincidence boundaries was about 90% in Al, 20% in Cu and 20% in Ni. Against less certain measurements it was about 50% in Au and 80% in Mo. Aluminium's coherent twin resisted 9 times as much as in its one measurement, in each of two programs. Earlier studies by this method missed too, as real boundaries in bulk metals resisted more than the calculated ones.", "results": {"r²SCAN": {"specific_resistance_fOhm_m2": 0.542, "conductance_per_fOhm_m2": 0.7903, "perfect_crystal's_ballistic_conductance_per_fOhm_m2": 1.38, "percent_of_channels_reflected": 42.8, "program's_estimate_of_the_k_sum's_error_in_the_conductance_percent": 0.6}, "PBEsol": {"specific_resistance_fOhm_m2": 0.534, "conductance_per_fOhm_m2": 0.7978, "perfect_crystal's_ballistic_conductance_per_fOhm_m2": 1.39, "percent_of_channels_reflected": 42.6, "program's_estimate_of_the_k_sum's_error_in_the_conductance_percent": 0.7}, "LAK": {"specific_resistance_fOhm_m2": 0.569, "conductance_per_fOhm_m2": 0.7611, "perfect_crystal's_ballistic_conductance_per_fOhm_m2": 1.34, "percent_of_channels_reflected": 43.3, "program's_estimate_of_the_k_sum's_error_in_the_conductance_percent": 0.6}, "PBEsol+SOC": {"specific_resistance_fOhm_m2": 0.547, "conductance_per_fOhm_m2": 0.7669, "perfect_crystal's_ballistic_conductance_per_fOhm_m2": 1.32, "percent_of_channels_reflected": 42.0, "program's_estimate_of_the_k_sum's_error_in_the_conductance_percent": 0.7}}, "range_across_methods_as_percent_of_their_mean": 6.4, "resistivity_that_one_such_boundary_across_a_line_every_10_nm_would_add_uOhm_cm": {"r²SCAN": 5.42, "PBEsol": 5.34, "LAK": 5.69, "PBEsol+SOC": 5.47}, "copper_calculated_likewise": {"boundary": "Σ5 (210)[001] symmetric tilt boundary", "specific_resistance_fOhm_m2": {"r²SCAN": 0.142, "PBEsol": 0.14, "LAK": 0.146}, "this_boundary's_over_that": {"r²SCAN": 3.8, "PBEsol": 3.8, "LAK": 3.9}}, "the_boundary": {"about": "In r²SCAN, for the clean boundary in the periodic bicrystal. A bond joins atoms within 3.28 Å. An atom is disturbed if its neighbours lie, as a root mean square, over a tenth of the shortest bond from their places in either grain.", "lattice_constants_A": [2.738, 2.738, 4.318], "energy_J_m2": 0.894, "excess_volume_A3_per_A2": 0.14, "repeat's_area_A2": 24.2, "the_boundary's_plane_is": "a mirror", "disturbed_atoms_per_nm2": 24.7, "net_bonds_missing_per_nm2": 8.2, "shortest_distances_A": {"bicrystal": {"Os–Os": 2.55}, "bulk": {"Os–Os": 2.68}}}, "its_electrons": {"method": "r²SCAN", "percent_reflected_at_0.15_eV_below_the_Fermi_level_at_it_and_0.15_eV_above": [43, 43, 43], "least_and_most_Bader_charge_e": {"between_the_crystals": {"Os": [-0.01, 0.01]}, "in_the_lower_crystal": {"Os": 0.0}}}, "structure": {"repeat_in_the_plane_A": [[4.7424, 0.0, 0.0], [0.0, 5.1125, 0.0]], "lower_crystal": {"fills_the_heights_below_A": 2.958, "vectors_A": [[4.7424, 0.0, 0.0], [0.0, 5.1125, 0.0], [-2.3712, 0.7332, 1.1561]], "atoms_A": [["Os", 3.952, 0.912, 5.848], ["Os", 5.533, 2.735, 4.692]]}, "atoms_between_A": [["Os", 3.95, 4.561, 3.536], ["Os", 3.163, 2.005, 3.536], ["Os", 1.583, 0.181, 4.693], ["Os", 0.788, 2.737, 4.693], ["Os", 3.95, 0.915, 5.853], ["Os", 3.163, 3.471, 5.853], ["Os", 0.788, 4.195, 6.997], ["Os", 1.583, 1.639, 6.997], ["Os", 3.162, 4.94, 8.171], ["Os", 3.952, 2.384, 8.171], ["Os", 0.789, 0.555, 9.297], ["Os", 1.582, 3.111, 9.297], ["Os", 3.974, 3.85, 10.506], ["Os", 3.139, 1.293, 10.506], ["Os", 1.598, 4.566, 11.58], ["Os", 0.773, 2.01, 11.58], ["Os", 3.977, 0.2, 12.853], ["Os", 3.137, 2.756, 12.853], ["Os", 1.598, 4.566, 14.126], ["Os", 0.773, 2.01, 14.126], ["Os", 3.139, 1.293, 15.2], ["Os", 3.974, 3.85, 15.2], ["Os", 0.789, 0.555, 16.409], ["Os", 1.582, 3.111, 16.409], ["Os", 3.162, 4.94, 17.535], ["Os", 3.952, 2.384, 17.535], ["Os", 0.788, 4.195, 18.708], ["Os", 1.583, 1.639, 18.708], ["Os", 3.163, 3.471, 19.853], ["Os", 3.95, 0.915, 19.853], ["Os", 0.788, 2.737, 21.013], ["Os", 1.583, 0.181, 21.013], ["Os", 3.163, 2.005, 22.17], ["Os", 3.95, 4.561, 22.17]], "upper_crystal": {"fills_the_heights_above_A": 22.748, "vectors_A": [[-4.7424, 0.0, 0.0], [0.0, -5.1125, 0.0], [2.3712, -0.7332, 1.1561]], "atoms_A": [["Os", 0.79, 4.201, 18.701], ["Os", -0.79, 2.378, 17.545]]}}, "run_times": ["r²SCAN relaxation between two leads, in our DFT code (58 atoms): 71 s on 32 vCPUs (AMD EPYC 9755).", "r²SCAN transmission in our DFT code (86 atoms): 735 s on 32 vCPUs (AMD EPYC 9755).", "PBEsol transmission in our DFT code (86 atoms): 572 s on 32 vCPUs (AMD EPYC 9755).", "LAK transmission in our DFT code (86 atoms): 552 s on 32 vCPUs (Intel Xeon).", "PBEsol+SOC transmission in our DFT code (86 atoms): 131 s on one H100."]}